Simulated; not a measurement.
{"formula": "KUCl6", "space_group": "C2", "property": "magnetic ground state among collinear orders", "method": {"name": "r²SCAN+U (U = 1 eV on uranium)", "program": "dft", "known_error": "On oxides and halides of Ce and uranium we have tested it on only two measured magnets, which are too few to give its error."}, "notes": ["The moments are spins alone, and a site's is that within a sphere whose radius is about 0.4 of its atom's shortest bond.", "A label such as Cl1 counts that element's sites, in the structure's order.", "The values with spin–orbit coupling rest on a further run, with no atom moved and the spins started along c. All the others leave it out. A small change in an actinide's spin doesn't show that the coupling matters little.", "The moments on uranium are the spins alone, without the orbital moment, which opposes the spin and is usually as large or larger. The real moments on uranium, and their order, may be quite different, or they may vanish.", "In our tests on UO₂, CeO₂ and CeF₃, the gap in r²SCAN+U was about 1 to 3 eV too narrow (against the measured gaps in Chen and Kaltsoyannis, J. Phys. Chem. C 126, 11426, 2022; Lukens et al., Chemical Science, 2023; and Itoh et al., Journal of Luminescence, 2009).", "With spin–orbit coupling a gap in r²SCAN+U is usually too narrow, so it needn't be nearer the real one than the gap without."], "caution": "Some of these results are doubtful; see the notes after them.", "values": {"magnetic_order": "ferromagnetic", "kind_of_order_is_decided_in_this_method": false, "net_moment_μB_per_formula_unit": 1.0, "magnetisation_T": 0.04, "site_moments_μB": {"U": 1.11, "Cl1": -0.04, "Cl2": -0.04, "Cl3": -0.04}, "with_spin_orbit": {"sizes_of_spin_moments_μB": {"U": 1.02}, "net_spin_moment_μB_per_formula_unit": 0.93}, "without_it_on_the_same_k_points": {"sizes_of_spin_moments_μB": {"U": 1.11}, "net_spin_moment_μB_per_formula_unit": 1.0}, "list_of_orders": [{"order": "spins opposed in all of the U–U pairs at 6.53 Å, half at 7.05 Å and none at 7.44 Å", "energy_meV_per_magnetic_atom": -0.1}, {"order": "spins opposed in none of the U–U pairs at 6.53 Å, all at 7.05 Å and none at 7.44 Å", "energy_meV_per_magnetic_atom": -0.1}, {"order": "spins opposed in all of the U–U pairs at 6.53 Å, half at 7.05 Å and all at 7.44 Å", "energy_meV_per_magnetic_atom": -0.1}, {"order": "spins opposed in none of the U–U pairs at 6.53 Å, all at 7.05 Å and all at 7.44 Å", "energy_meV_per_magnetic_atom": -0.1}, {"order": "parallel spins", "energy_meV_per_magnetic_atom": 0}]}, "structure": {"cell": {"a": 6.53, "b": 12.5, "c": 7.435, "beta": 108.22}, "sites": [["K", "2a", 0, 0, 0], ["U", "2b", 0, 0.193, 0.5], ["Cl", "4c", 0.2189, 0.1917, 0.2725], ["Cl", "4c", 0.2411, 0.049, 0.6997], ["Cl", "4c", 0.2434, 0.3363, 0.6956]], "relaxed_in": "r²SCAN+U (U = 1 eV on uranium)", "starting_structure": "a calculated one, made by putting other elements into a structure from the Materials Project or the Crystallography Open Database and relaxing it with the learned potential PET-OMat"}, "ground_state": {"method": "r²SCAN+U", "program": "dft", "energy_above_hull_meV_per_atom": 19}, "notes_on_the_results": {"notes": ["By their coarse meshes of k-points, the list's energies can be several meV off.", "The lowest orders that were compared lie within 1 meV per magnetic atom of each other, so in this method the crystal would order only below about 10 K, if at all, unless other pairs of spins couple more strongly.", "The crystal lies 19 meV per atom above another structure of this formula, one built by analogy with a form of KTaCl₆, in space group C2/c.", "The magnetic order is undecided, since the lowest states are too close to rank with confidence. One of them has opposed spins and no net moment, and the values are for another.", "This is the lowest state found from 11 collinear starts. The list's distances and energies, per U, are from rougher runs with fewer k-points, on the structure relaxed from parallel spins. With the full k-points, and relaxed only where that promised a gain, the best other state lies within 0.1 meV per U of it. The list leaves out further states, from −0.1 up.", "The electrons with a U may settle in several states, and this is the lowest that a search found in this cell."]}}